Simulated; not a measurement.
{"formula": "ZrTa5Mo6", "space_group": "Immm", "property": "plasma frequency and Fermi velocity", "method": {"name": "r²SCAN", "program": "The DFT code and BoltzTraP2 26.3.1", "known_error": "In our tests on 28 metals, its plasma frequencies missed the measured ones by 13% in the median and were mostly too high, most of all in the magnets Fe and FeSn, at 1.7 and 2.6 times the measured."}, "notes": ["BoltzTraP2 interpolated the bands from 9786 irreducible k-points. The sums over the Fermi surface are at 300 K, without spin–orbit coupling. The plasma frequency is Drude's, unscreened. All electrons are taken to have one mean free path λ, which isn't calculated. Correlations that make electrons heavier are left out."], "structure": {"cell": {"a": 4.57, "b": 6.469, "c": 13.719}, "sites": [["Zr", "2a", 0, 0, 0], ["Ta", "2d", 0.5, 0, 0.5], ["Ta", "4i", 0, 0, 0.3333], ["Ta", "4j", 0.5, 0, 0.168], ["Mo", "4h", 0, 0.2451, 0.5], ["Mo", "8l", 0, 0.2524, 0.1686]], "relaxed_in": "r²SCAN", "starting_structure": "a calculated one from the Alexandria database"}, "values": {"plasma_frequency_eV": 6.97, "rms_fermi_velocity_1e5_m_per_s": 6.1, "resistivity_times_mean_free_path_1e-16_ohm_m2": 7.01, "lowest_plasma_frequency_eV": 6.31, "highest_plasma_frequency_eV": 7.74, "resistivity_times_mean_free_path_along_best_axis_1e-16_ohm_m2": 5.9, "resistivity_times_mean_free_path_along_worst_axis_1e-16_ohm_m2": 8.35}, "ground_state": {"method": "r²SCAN", "program": "dft", "energy_above_hull_meV_per_atom": 46, "magnetic_order": "none"}, "notes_on_the_results": {"notes": ["The plasma frequency is 7.74 eV along b, 6.78 along c and 6.31 along a, with a root mean square of 6.97. On their own k-mesh, these sums have 0.84 states per eV and atom at the Fermi level.", "The resistivity times λ is 5.90 × 10⁻¹⁶ Ω m² along b, 7.21 along c and 8.35 along a, with a harmonic mean of 7.01."]}, "run_times": {"this_property": ["r²SCAN single point with band energies, 22 runs (12 atoms, 240 k-points): from 10 s (bands at 66 k-points) to 41 s (bands at 1,102 k-points) on 16 vCPUs (AMD EPYC), summing to 10 min.", "BoltzTraP2, band interpolation and Boltzmann transport, 4 runs (12 atoms, 14 bands): from 11 s (66 irreducible k-points) to 19 s (1,178 irreducible k-points) on 4 vCPUs (AMD EPYC), summing to 55 s.", "BoltzTraP2, band interpolation and Boltzmann transport, 2 runs (12 atoms, 14 bands): 85 s (3,306 irreducible k-points) and 6.7 min (9,786 irreducible k-points) on 32 vCPUs (AMD EPYC).", "Together these used 7.1 vCPU-hours."]}}